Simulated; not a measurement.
{"material": "amorphous Al₀.₉Mg₀.₁O₁.₄₅ on SiGe", "family": "amorphous insulators on silicon, germanium and other cubic channels", "design": {"channel": "SiGe", "host": "Al", "guest": "Mg", "share": 0.1, "nitrogen": 0}, "what": "one cell of amorphous Al₀.₉Mg₀.₁O₁.₄₅", "formula": "Al46Mg5O74", "method": "Quenched from the melt with the learned potential PET-MAD, which also gave the vibrations, and relaxed with its cell in r²SCAN (our DFT code). The gap with vibrations is from one snapshot, so its difference from the gap at rest is noisy. A gap is at Γ. It passes over one filled level for every 20 anions, and up to as many empty ones that are spread over fewer than ten atoms. Our DFT code is version 0.2.0, and VASP is version 6.6.1, in our patched build r10. PET-MAD gives forces in two ways, as the gradient of its energy and by a quicker direct prediction, which needn't agree with it. This cell was quenched with the gradient, and the glasses in the method's own check against measurements with the direct forces. The optical permittivity is from r²SCAN in VASP.", "check_against_measurements": {"summary": "This method failed its check, against internal photoemission from one group on 12 channels and photoemission from seven groups on silicon. Between channels, a change in the insulator's conduction edge over the channel's valence edge was 0.68 eV off (root mean square), where 0.5 was allowed and predicting no change gives 0.70. A change of insulator was 0.69 eV off for electrons, against 0.64, and 0.87 for holes, against 0.92. Without silica, both were about twice as far off as predicting no change. Against internal photoemission, the conduction edges of insulators other than silica lay 0.5 eV too low on silicon, on average, and 0.5 eV too high on germanium. Barriers for holes were 0.7 eV too high on average, and Al₂O₃'s and HfO₂'s on silicon 0.9 to 2.3 eV too high. Nine of the alloy channels weren't compared, SiGe among them. The channel's gap, which the barrier for electrons subtracts, is unchecked, as are the density, the permittivity and the bonds.", "properties": {}}, "caveats": ["By our own rule, a cell is partly crystallised if its cations' strongest Bragg peak is over half a perfect crystal's. Glassy ones have 0.15 to 0.4 of it, and some lie between.", "The hybrid's gaps of these glasses can miss those of real films by about 2 eV either way. Silica's is 9.9 eV against a measured 8.9 (Afanas'ev and Stesmans, 2000)."], "quench_ps": 13.8, "partly_crystallised": false, "density_g_cm3": 3.049, "optical_permittivity_zz": 2.732, "gap_ev": {"r2scan": 4.459, "hse06": 5.528, "dielectric_dependent_pbe0": 7.437, "dielectric_dependent_pbe0_with_vibrations": 7.075}, "cations": {"Al": {"anions_around": 4.543, "median_bond_angstrom": 1.807}, "Mg": {"anions_around": 5.2, "median_bond_angstrom": 2.074}}, "largest_force_left_ev_angstrom": 0.053, "structure_from_learned_potential": {"lattice_angstrom": [[11.146, 0.0, 0.0], [0.0, 11.146, 0.0], [0.0, 0.0, 11.146]], "sites_fractional": [["O", 0.1734, 0.4691, 0.3075], ["O", 0.6717, 0.8634, 0.3207], ["Al", 0.5198, 0.4301, 0.3489], ["O", 0.8904, 0.2211, 0.5703], ["Al", 0.9127, 0.398, 0.014], ["O", 0.7778, 0.6286, 0.3447], ["O", 0.6611, 0.0761, 0.9239], ["Al", 0.8574, 0.3592, 0.6563], ["Al", 0.7153, 0.2912, 0.2093], ["O", 0.4136, 0.2102, 0.5261], ["O", 0.4988, 0.6298, 0.6016], ["O", 0.2061, 0.3885, 0.5769], ["Al", 0.927, 0.2131, 0.4031], ["Al", 0.1427, 0.6217, 0.3447], ["O", 0.3359, 0.9887, 0.4097], ["Al", 0.7666, 0.815, 0.8612], ["O", 0.3205, 0.8598, 0.1557], ["Mg", 0.6534, 0.8025, 0.1369], ["O", 0.9913, 0.0674, 0.418], ["Al", 0.0073, 0.7969, 0.8757], ["O", 0.8102, 0.7147, 0.1085], ["O", 0.9361, 0.9808, 0.6607], ["O", 0.3966, 0.3037, 0.0055], ["Al", 0.2692, 0.5756, 0.8993], ["O", 0.5546, 0.9533, 0.1027], ["O", 0.3804, 0.113, 0.1965], ["Al", 0.113, 0.9546, 0.6978], ["O", 0.623, 0.5435, 0.9887], ["O", 0.0051, 0.6628, 0.2802], ["O", 0.243, 0.2287, 0.3895], ["O", 0.0382, 0.6906, 0.9891], ["Al", 0.6837, 0.197, 0.8252], ["Al", 0.9738, 0.2123, 0.1098], ["O", 0.6233, 0.1333, 0.6806], ["O", 0.0288, 0.2094, 0.2494], ["O", 0.4223, 0.5346, 0.879], ["Al", 0.1403, 0.3123, 0.2978], ["Al", 0.9028, 0.9507, 0.086], ["O", 0.5222, 0.683, 0.1671], ["O", 0.2807, 0.7319, 0.573], ["Al", 0.8911, 0.6283, 0.9863], ["O", 0.8451, 0.4823, 0.9042], ["Al", 0.2618, 0.8592, 0.4708], ["Mg", 0.168, 0.0761, 0.4265], ["O", 0.2167, 0.1481, 0.9607], ["O", 0.0826, 0.7948, 0.7271], ["Al", 0.2228, 0.3186, 0.9973], ["O", 0.6883, 0.8812, 0.7393], ["Al", 0.42, 0.2672, 0.1588], ["O", 0.47, 0.7857, 0.7999], ["Al", 0.5773, 0.4927, 0.6396], ["O", 0.4315, 0.4659, 0.1932], ["Al", 0.538, 0.6544, 0.8913], ["Al", 0.7098, 0.0376, 0.3352], ["O", 0.716, 0.7003, 0.5491], ["O", 0.0982, 0.5942, 0.5103], ["O", 0.4206, 0.1876, 0.7946], ["O", 0.0148, 0.8884, 0.1758], ["O", 0.6306, 0.6062, 0.7691], ["O", 0.0132, 0.3951, 0.6908], ["O", 0.6109, 0.3303, 0.8746], ["Al", 0.3817, 0.7326, 0.2238], ["Al", 0.5877, 0.7525, 0.6605], ["O", 0.6493, 0.4372, 0.2357], ["O", 0.2452, 0.3162, 0.1659], ["O", 0.7177, 0.4224, 0.6941], ["Al", 0.0411, 0.443, 0.5302], ["Al", 0.4363, 0.3581, 0.8587], ["O", 0.9159, 0.5145, 0.1141], ["O", 0.4064, 0.75, 0.3826], ["O", 0.1859, 0.5691, 0.7572], ["Al", 0.3205, 0.337, 0.4832], ["Mg", 0.1652, 0.7878, 0.0715], ["O", 0.1611, 0.7892, 0.3708], ["Al", 0.3995, 0.9844, 0.1101], ["Al", 0.0189, 0.8173, 0.3113], ["Al", 0.3291, 0.8479, 0.8492], ["O", 0.8769, 0.471, 0.5322], ["O", 0.8324, 0.2876, 0.0989], ["O", 0.2779, 0.7294, 0.935], ["O", 0.908, 0.8344, 0.4233], ["Mg", 0.5599, 0.929, 0.8973], ["O", 0.2534, 0.6436, 0.2122], ["O", 0.2213, 0.489, 0.0222], ["Al", 0.9144, 0.968, 0.5079], ["Al", 0.4149, 0.134, 0.3675], ["O", 0.1524, 0.9502, 0.5469], ["Al", 0.4888, 0.2222, 0.6589], ["Al", 0.167, 0.4116, 0.7267], ["O", 0.3906, 0.9742, 0.9444], ["O", 0.545, 0.8842, 0.5715], ["O", 0.8713, 0.7033, 0.8398], ["Al", 0.1487, 0.6747, 0.6433], ["O", 0.7745, 0.0151, 0.1663], ["O", 0.1136, 0.9107, 0.9298], ["O", 0.4611, 0.2865, 0.321], ["O", 0.5594, 0.0644, 0.3676], ["O", 0.6393, 0.7801, 0.9504], ["O", 0.0712, 0.1027, 0.7734], ["O", 0.5982, 0.2128, 0.1392], ["O", 0.0251, 0.3376, 0.4159], ["Al", 0.6941, 0.4716, 0.8537], ["Al", 0.0878, 0.0649, 0.9279], ["Al", 0.3887, 0.637, 0.497], ["O", 0.0463, 0.3137, 0.0083], ["Al", 0.32, 0.0903, 0.8559], ["O", 0.8755, 0.8994, 0.9381], ["O", 0.7579, 0.0002, 0.4939], ["O", 0.972, 0.0831, 0.0302], ["O", 0.2684, 0.9681, 0.7596], ["O", 0.388, 0.4845, 0.4393], ["O", 0.8357, 0.2271, 0.7888], ["O", 0.2568, 0.3555, 0.8378], ["Al", 0.2681, 0.4853, 0.174], ["Al", 0.8708, 0.6185, 0.2182], ["O", 0.7793, 0.1992, 0.3285], ["Mg", 0.5066, 0.9006, 0.4032], ["Al", 0.9319, 0.1362, 0.7014], ["Al", 0.6556, 0.9871, 0.6181], ["Al", 0.6501, 0.0771, 0.0806], ["Al", 0.7591, 0.7744, 0.4147], ["Al", 0.5632, 0.5322, 0.1313], ["Al", 0.7551, 0.5523, 0.4829], ["O", 0.4764, 0.3798, 0.6879], ["O", 0.6203, 0.4668, 0.4774]]}, "structure_after_r2scan": {"lattice_angstrom": [[11.205, 0.151, 0.197], [0.151, 11.03, -0.087], [0.197, -0.087, 11.227]], "sites_fractional": [["O", 0.1806, 0.466, 0.3116], ["O", 0.6682, 0.8568, 0.3172], ["Al", 0.5357, 0.4256, 0.3692], ["O", 0.8914, 0.2237, 0.5729], ["Al", 0.9089, 0.3949, 0.0132], ["O", 0.7845, 0.6251, 0.3461], ["O", 0.6582, 0.0772, 0.9246], ["Al", 0.865, 0.3636, 0.6597], ["Al", 0.7135, 0.292, 0.2106], ["O", 0.4157, 0.2127, 0.522], ["O", 0.5053, 0.6351, 0.6042], ["O", 0.2125, 0.3917, 0.5692], ["Al", 0.9268, 0.2149, 0.4029], ["Al", 0.1453, 0.6219, 0.3472], ["O", 0.3359, 0.9919, 0.4103], ["Al", 0.7666, 0.8088, 0.8659], ["O", 0.3182, 0.8628, 0.1587], ["Mg", 0.6487, 0.7954, 0.14], ["O", 0.9942, 0.0667, 0.4237], ["Al", 0.0068, 0.7956, 0.8745], ["O", 0.8152, 0.7195, 0.1115], ["O", 0.8593, 0.9889, 0.6542], ["O", 0.3876, 0.2806, 0.9927], ["Al", 0.2676, 0.5733, 0.8976], ["O", 0.5542, 0.9535, 0.103], ["O", 0.3805, 0.1211, 0.1946], ["Al", 0.1399, 0.946, 0.7046], ["O", 0.62, 0.5426, 0.9918], ["O", 0.0114, 0.663, 0.2778], ["O", 0.2456, 0.2257, 0.3846], ["O", 0.0398, 0.6899, 0.9858], ["Al", 0.6812, 0.1974, 0.8253], ["Al", 0.974, 0.2113, 0.1117], ["O", 0.6327, 0.1356, 0.6802], ["O", 0.0261, 0.2092, 0.2497], ["O", 0.4218, 0.5311, 0.8796], ["Al", 0.1411, 0.3086, 0.2954], ["Al", 0.8998, 0.9475, 0.0868], ["O", 0.5166, 0.6775, 0.1752], ["O", 0.2798, 0.7341, 0.5739], ["Al", 0.8951, 0.627, 0.9865], ["O", 0.8423, 0.4815, 0.9078], ["Al", 0.2646, 0.8585, 0.4658], ["Mg", 0.1689, 0.0808, 0.439], ["O", 0.2016, 0.1492, 0.9434], ["O", 0.0791, 0.7978, 0.724], ["Al", 0.2166, 0.3162, 0.9914], ["O", 0.6839, 0.873, 0.7505], ["Al", 0.4185, 0.2755, 0.1504], ["O", 0.4719, 0.7853, 0.8074], ["Al", 0.5834, 0.4941, 0.6472], ["O", 0.4233, 0.4488, 0.1587], ["Al", 0.5355, 0.6524, 0.8957], ["Al", 0.7045, 0.039, 0.3262], ["O", 0.7213, 0.7021, 0.5507], ["O", 0.0993, 0.5971, 0.5104], ["O", 0.4245, 0.1836, 0.7844], ["O", 0.0131, 0.8876, 0.1748], ["O", 0.6303, 0.604, 0.7726], ["O", 0.0201, 0.3966, 0.6901], ["O", 0.606, 0.3318, 0.8769], ["Al", 0.3772, 0.7363, 0.2299], ["Al", 0.5918, 0.7575, 0.6653], ["O", 0.6405, 0.4389, 0.2417], ["O", 0.2363, 0.314, 0.1584], ["O", 0.7229, 0.4211, 0.6992], ["Al", 0.0477, 0.4432, 0.5302], ["Al", 0.4362, 0.3544, 0.8545], ["O", 0.9192, 0.5145, 0.1117], ["O", 0.4031, 0.759, 0.3881], ["O", 0.1896, 0.5716, 0.7549], ["Al", 0.327, 0.3406, 0.467], ["Mg", 0.1604, 0.7896, 0.0702], ["O", 0.1597, 0.7922, 0.3723], ["Al", 0.3996, 0.9859, 0.1151], ["Al", 0.0206, 0.8201, 0.3112], ["Al", 0.3328, 0.849, 0.8609], ["O", 0.8849, 0.4745, 0.5375], ["O", 0.8316, 0.2886, 0.1016], ["O", 0.2793, 0.7279, 0.9395], ["O", 0.9049, 0.8353, 0.4212], ["Mg", 0.5618, 0.9274, 0.8984], ["O", 0.2567, 0.6411, 0.2156], ["O", 0.2147, 0.4884, 0.0191], ["Al", 0.9001, 0.9736, 0.5017], ["Al", 0.4094, 0.1375, 0.3608], ["O", 0.1574, 0.9524, 0.5533], ["Al", 0.4946, 0.2197, 0.6501], ["Al", 0.1731, 0.4127, 0.7207], ["O", 0.3896, 0.9778, 0.952], ["O", 0.5633, 0.8918, 0.5758], ["O", 0.8766, 0.6985, 0.8406], ["Al", 0.1495, 0.6741, 0.6415], ["O", 0.7698, 0.0187, 0.1661], ["O", 0.1147, 0.9069, 0.926], ["O", 0.451, 0.2995, 0.3253], ["O", 0.5542, 0.0683, 0.3523], ["O", 0.6387, 0.7754, 0.9565], ["O", 0.049, 0.0734, 0.7627], ["O", 0.5966, 0.2199, 0.1392], ["O", 0.0294, 0.3343, 0.4185], ["Al", 0.6937, 0.4692, 0.8573], ["Al", 0.0782, 0.0611, 0.9193], ["Al", 0.3973, 0.6439, 0.5022], ["O", 0.0432, 0.3107, 0.0072], ["Al", 0.3282, 0.0963, 0.8624], ["O", 0.8739, 0.8969, 0.9393], ["O", 0.7496, 0.0059, 0.473], ["O", 0.9691, 0.08, 0.0316], ["O", 0.2813, 0.9676, 0.7656], ["O", 0.4, 0.4943, 0.4391], ["O", 0.8347, 0.2296, 0.7966], ["O", 0.2575, 0.3575, 0.8329], ["Al", 0.2643, 0.4827, 0.1673], ["Al", 0.8777, 0.6221, 0.2178], ["O", 0.7787, 0.2059, 0.329], ["Mg", 0.5111, 0.9094, 0.4136], ["Al", 0.9139, 0.1292, 0.6998], ["Al", 0.6846, 0.9856, 0.626], ["Al", 0.6457, 0.0785, 0.0801], ["Al", 0.7568, 0.7753, 0.4138], ["Al", 0.5548, 0.5261, 0.1319], ["Al", 0.7643, 0.5538, 0.4863], ["O", 0.4834, 0.3789, 0.6871], ["O", 0.6337, 0.4635, 0.4863]]}, "run_times": ["r²SCAN and HSE06 on the channel's crystal in our DFT code (8 atoms): 40 s on 16 vCPUs (AMD EPYC).", "melt and quench of the insulator on the channel with PET-MAD, 10 runs (251 atoms): 583 to 1,662 s each on 16 vCPUs (AMD EPYC, Intel Xeon).", "r²SCAN relaxation of the stack in our DFT code, 10 runs (251 atoms): 136 to 243 s each on 16 vCPUs (AMD EPYC, Intel Xeon).", "melt, quench and vibrations of the glass with PET-MAD, on its energy's gradient, 6 runs (125 atoms): 2,507 to 2,859 s each on 4 vCPUs (Intel Xeon).", "r²SCAN relaxation of the glass in our DFT code, 6 runs (125 atoms): 58 to 301 s each on 16 vCPUs (AMD EPYC, Intel Xeon).", "levels of the glass in our DFT code, once with HSE06 and twice with dielectric-dependent PBE0, 6 runs (125 atoms): 125 to 426 s each on 16 vCPUs (AMD EPYC, Intel Xeon)."]}